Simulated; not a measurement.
{"formula": "CsTl2UCl6", "space_group": "R3", "property": "orbital make-up of the electronic states", "method": {"name": "r²SCAN+U (U = 1 eV on uranium), with Löwdin's projections of the states", "program": "dft", "known_error": "We haven't tested it with a U on an f shell, and without a U another choice of orbitals often changes a share by 10 to 60% of itself, and typically moves a centre by 0.1 eV, or by 0.3 for an early metal's d and 0.7 for a metal's p."}, "notes": ["The DFT code projects the states on free atoms' orbitals, made orthogonal by Löwdin's method, and our own script averages over energy, so counts and shares are approximate.", "A shell's centre is the mean energy of the middle 80% of its filled states, over all its element's atoms, and its marks are the means around their 10% and 90% points. Its count includes its share of the bonds, so a formally empty shell has one too.", "Energies are from the valence-band top, and states are counted down to −12 eV, or −17 for Cs 5p, Tl 6s, Tl 6p, U 6d and Cl 3p. A shell may have gaps between its marks, so its centre is a mean and needn't be a level. Weight in a distant band can pull a mark far out, and the centre too.", "The U lowers the filled states of the shell that it acts on and raises the empty ones, so these figures depend on its size.", "In reality the 5f states of U are much changed by spin–orbit coupling and by correlation, which are left out, so their figures are only a rough guide.", "The shares of the highest filled and the lowest empty state are means over any states that are degenerate with them. Those within 0.3 eV can differ, since a flatter band nearby can outweigh that state.", "The rest of the states lies in shells that aren't named, such as most elements' outer s, or in no orbital, as between the atoms. Most metals' empty p shells aren't projected on, so their neighbours' counts and shares take in part of that weight.", "The empty d shell of Cs isn't projected on, so the other atoms' shares take in part of that weight.", "The d shell of U is wide enough to take in part of the neighbours' states, so its weight in the filled states can be too high.", "These states are calculated without spin–orbit coupling, which would split Cs 5p and Tl 6p.", "The remaining notes are on the crystal's structure and ground state.", "The ground state's moments on uranium are the spins alone, without the orbital moments that spin–orbit coupling brings. The real moments on uranium, and their order, may be quite different, or they may vanish.", "In our tests on UO₂, CeO₂ and CeF₃, the gap in r²SCAN+U was about 1 to 3 eV too narrow (against the measured gaps in Chen and Kaltsoyannis, J. Phys. Chem. C 126, 11426, 2022; Lukens et al., Chemical Science, 2023; and Itoh et al., Journal of Luminescence, 2009).", "With spin–orbit coupling a gap in r²SCAN+U is usually too narrow, so it needn't be nearer the real one than the gap without.", "r²SCAN+U can choose the wrong magnetic order, or give one to a crystal that really has none."], "caution": "The crystal's structure or ground state is in some doubt; see the notes after the results.", "values": {"filled_shells": {"Cs 5p": {"electrons_per_atom": 6.0, "centre_eV": -9.01, "lower_mark_eV": -9.1, "upper_mark_eV": -8.9}, "Tl 6s": {"electrons_per_atom": 2.0, "centre_eV": -5.3, "lower_mark_eV": -6.5, "upper_mark_eV": -2.7}, "Tl 6p": {"electrons_per_atom": 0.7, "centre_eV": null, "lower_mark_eV": null, "upper_mark_eV": -3.6}, "U 6d": {"electrons_per_atom": 1.6, "centre_eV": null, "lower_mark_eV": null, "upper_mark_eV": -3.8}, "U 5f": {"electrons_per_atom": 3.2, "centre_eV": -0.08, "lower_mark_eV": -2.1, "upper_mark_eV": 0.0}, "Cl 3p": {"electrons_per_atom": 5.5, "centre_eV": -3.98, "lower_mark_eV": -5.0, "upper_mark_eV": -3.2}}, "shares_within_0.3_eV_of_the_valence_band_top_percent": {"U 5f": 96, "Cl 3p": 3}, "shares_within_0.3_eV_of_the_conduction_band_bottom_percent": {"Tl 6p": 59, "U 5f": 15, "U 6d": 9, "Cl 3p": 5, "the rest": 12}, "shares_of_the_highest_filled_state_percent": {"U 5f": 94, "Cl 3p": 5, "the rest": 1}, "shares_of_the_lowest_empty_state_percent": {"Tl 6p": 70, "U 5f": 5, "U 6d": 4, "Cl 3p": 4, "the rest": 18}, "other_spins_edge_below_the_valence_band_top_eV": 2.44, "other_spins_edge_above_the_conduction_band_bottom_eV": 0.04, "top_and_bottom_have_opposite_spins": false}, "structure": {"cell": {"a": 8.047, "c": 20.438}, "sites": [["Cs", "3a", 0, 0, 0], ["Tl", "3a", 0, 0, 0.2083], ["Tl", "3a", 0, 0, 0.7233], ["U", "3a", 0, 0, 0.5165], ["Cl", "9b", 0.0544, 0.3552, 0.114], ["Cl", "9b", 0.0844, 0.6944, 0.2719]], "relaxed_in": "r²SCAN+U (U = 1 eV on uranium)", "starting_structure": "a calculated one from the Alexandria database"}, "ground_state": {"method": "r²SCAN+U", "program": "dft", "energy_above_hull_meV_per_atom": 43, "magnetic_order": "ferromagnetic", "kind_of_order_is_decided_in_this_method": false}, "notes_on_the_results": {"notes": ["Part of Tl 6p lies far down, among the s bands, which pull its lower mark down to −16.1 eV, and can pull its centre too, which comes out at −6.03 eV, so neither is given as a value.", "Part of U 6d lies far down, among the s bands, which pull its lower mark down to −16.2 eV, and can pull its centre too, which comes out at −6.56 eV, so neither is given as a value.", "The highest energy at which Cs 5p holds most of the states is −8.97 eV, and the next band begins 2.25 eV above that.", "The remaining notes are on the crystal's structure and ground state.", "The magnetic order is undecided, since the lowest states are too close to rank with confidence. The spins lie 8.0 Å or more apart and hardly couple, so they would be paramagnetic at all but the lowest temperatures.", "The electrons with a U may settle in several states, and this is the lowest that a search found in this cell."]}, "run_times": {"this_property": ["r²SCAN+U single point with density of states (10 atoms, 4×4×4 k-mesh, 9×9×9 k-mesh for the density of states, spin-polarised): 2.3 min on 16 vCPUs (Intel Xeon)."]}}